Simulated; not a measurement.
{"conductor": "Cu (fcc)", "boundary": "Σ7 (111) twist boundary", "disorientation_deg": 38.2, "guest": "N", "series": ["The resistance that guests add to the Σ7 (111) twist boundary of Cu (fcc)", "The resistance that N adds to conductors' grain boundaries"], "method": "Landauer transmission at zero bias between two semi-infinite perfect crystals, from plane-wave PAW DFT in our DFT code, in r²SCAN, PBEsol and LAK (the meta-GGA of Lebeda, Aschebrock and Kümmel), all on one structure. The junction's potential comes from a slab of 162 atoms, with about 15 Å or more of each crystal, k-points that span 38 Å or more, a Gaussian smearing of 0.1 eV and no search for lower electronic states. Each crystal's potential comes from a bulk run of its own. The plane waves fade out smoothly around 510 eV in r²SCAN, 480 eV in PBEsol and 570 eV in LAK. The conductance per area, G, is averaged over the electrons' energies at 300 K, with the atoms at rest, and is summed over 398 inequivalent k-points in r²SCAN, which the program refined. With G₁ and G₂ the perfect crystals' ballistic conductances, the specific resistance is 1/G − (1/G₁ + 1/G₂)/2, a formula that takes the arriving electrons' directions to be randomised. 1 fΩ m² is 10⁻¹⁵ Ω m². Those sizes and methods are of the cell with 2.58 guests per nm². The clean boundary has the same cutoffs, in its own repeat.", "structure_found_by": "The clean boundary is flat, ordered and at 0 K. 3,445 trials on interatomic potentials, ranked by the learned potential PET-MAD, proposed its forms. r²SCAN relaxed the best in a periodic bicrystal, whose boundaries are about 14 Å apart, and this is the lowest that ended soundly, or the simplest that ties with it. It was then set between two perfect crystals at r²SCAN's lattice, which were held at the offset of that bicrystal's grains, and r²SCAN relaxed the 19 Å between them again, in a slab with about 7 Å or more of each. At 0.86 guests per nm², a learned potential proposed the guest's sites, r²SCAN relaxed 7 of them, and the lowest sound one was taken. Each denser cell starts from that site in a smaller repeat, with no new search, so it needn't be the lowest form at its coverage, and whether it would form wasn't calculated. Every cell was relaxed as a bicrystal with guests at one of its two boundaries, whose grains could part and slide, and then between perfect crystals as the clean one was. The guests are an ordered array, and not a random one. The dilute guest had no moment over 0.1 μB, so no cell has spin.", "tests": "On 15 ordered grain boundaries in 11 conductors, 25 Å of each crystal in the slab changed the resistance by at most 0.5%. Relaxing a region about 10 Å thicker around each of those boundaries changed its resistance by at most 2%. As a second code, SIESTA with TBtrans repeated 200 of our smaller ordered boundaries in PBEsol, on the same structures and by the same formula. Of those, 95 had a guest, and 183 were drawn at random. It gave no result on 2 more. Our DFT code's whole resistance differed from SIESTA's by a median 1.3%, and by at most 20%. In seven null tests, in which the guest was the host's own atom in a shaken supercell, the resistance came within 1.5% of the clean boundary's, and our margin for a real change is twice that. Without the refined run, what the guests add in the main method moved by a median 0.2% of the clean boundary's resistance, and by at most 3%, in 51 cells of 19 cases. A null test at copper's coherent twin was then 3.6% off, so without that run the margin is 7% at a boundary that reflects under a tenth.", "lab_check": "We found no usable measurement of what a known amount of an impurity adds to a boundary's resistance. On elemental metals' clean boundaries this method missed its lab check, as in earlier studies, since real polycrystals resisted up to several times as much.", "the_dilute_site": {"about": "In r²SCAN, PBEsol and RPBE, on r²SCAN's structures, scaled to each method's lattice, at a fixed length and at 0 K. A negative energy favours the boundary over the guest's lowest site in the bulk. In 20 tests, twice the area moved such an energy by about 0.04 eV on average (3 to 6% of the mean size), and by 0.2 eV at most. The lab check above isn't of these energies.", "sort": "an added atom", "distance_from_the_boundary's_plane_A": 0.0, "segregation_energy_eV": {"r²SCAN": -0.66, "PBEsol": -0.67, "RPBE": -0.54}}, "by_coverage": [{"guests_per_nm2": 0.86, "guests'_spacing_along_their_rows_and_between_those_A": [11.6, 10.0], "doubts": ["Some of these results are doubtful; see the notes after them."], "results": {"r²SCAN": {"specific_resistance_fOhm_m2": 0.199, "conductance_per_fOhm_m2": 0.9133, "perfect_crystal's_ballistic_conductance_per_fOhm_m2": 1.12, "percent_of_channels_reflected": 18.2, "percent_that_must_reflect_for_want_of_a_channel_at_the_same_wavevector_of_this_cell": 1.0, "program's_estimate_of_the_k_sum's_error_in_the_conductance_percent": 0.5}, "PBEsol": {"specific_resistance_fOhm_m2": 0.199, "conductance_per_fOhm_m2": 0.9131, "perfect_crystal's_ballistic_conductance_per_fOhm_m2": 1.12, "percent_of_channels_reflected": 18.1, "percent_that_must_reflect_for_want_of_a_channel_at_the_same_wavevector_of_this_cell": 1.0, "program's_estimate_of_the_k_sum's_error_in_the_conductance_percent": 0.5}, "LAK": {"specific_resistance_fOhm_m2": 0.202, "conductance_per_fOhm_m2": 0.9106, "perfect_crystal's_ballistic_conductance_per_fOhm_m2": 1.12, "percent_of_channels_reflected": 18.4, "percent_that_must_reflect_for_want_of_a_channel_at_the_same_wavevector_of_this_cell": 1.0, "program's_estimate_of_the_k_sum's_error_in_the_conductance_percent": 0.6}}, "clean_boundary's_specific_resistance_fOhm_m2": {"r²SCAN": 0.104, "PBEsol": 0.106, "LAK": 0.105}, "added_resistance_fOhm_m2": {"r²SCAN": 0.096, "PBEsol": 0.093, "LAK": 0.097}, "added_as_percent_of_the_clean": {"r²SCAN": 92, "PBEsol": 88, "LAK": 93}, "agreement": "All 3 methods with a value have it raise the resistance, by 88% to 93%.", "in_r²SCAN": {"guest's_neighbours_within_1.25_times_its_shortest_bonds_A": {"Cu": [1.95, 1.95, 1.95, 1.95, 1.95, 1.95]}, "widening_over_the_clean_boundary_A": 0.03, "grains'_slide_from_the_start_A": 0.08, "largest_change_in_a_distance_under_3.5_A_from_the_start_A": 1.57, "guest's_Bader_charge_e": -1.22}, "notes_on_the_results": {"doubts": ["From its start at the searched site the grains slid by 0.1 Å, and neighbours' distances changed by up to 1.6 Å. So the boundary has changed its form, and the added resistance includes that.", "In r²SCAN and PBEsol and LAK this cell or the clean one lacks the second, refined self-consistent run, so their difference is less sure."]}}, {"guests_per_nm2": 2.58, "guests'_spacing_along_their_rows_and_between_those_A": [6.7, 5.8], "doubts": ["Some of these results are doubtful; see the notes after them."], "results": {"r²SCAN": {"specific_resistance_fOhm_m2": 0.522, "conductance_per_fOhm_m2": 0.7045, "perfect_crystal's_ballistic_conductance_per_fOhm_m2": 1.11, "percent_of_channels_reflected": 36.8, "percent_that_must_reflect_for_want_of_a_channel_at_the_same_wavevector_of_this_cell": 4.0, "program's_estimate_of_the_k_sum's_error_in_the_conductance_percent": 0.5}, "PBEsol": {"specific_resistance_fOhm_m2": 0.517, "conductance_per_fOhm_m2": 0.7067, "perfect_crystal's_ballistic_conductance_per_fOhm_m2": 1.11, "percent_of_channels_reflected": 36.6, "percent_that_must_reflect_for_want_of_a_channel_at_the_same_wavevector_of_this_cell": 4.0, "program's_estimate_of_the_k_sum's_error_in_the_conductance_percent": 0.5}, "LAK": {"specific_resistance_fOhm_m2": 0.533, "conductance_per_fOhm_m2": 0.699, "perfect_crystal's_ballistic_conductance_per_fOhm_m2": 1.11, "percent_of_channels_reflected": 37.3, "percent_that_must_reflect_for_want_of_a_channel_at_the_same_wavevector_of_this_cell": 4.0, "program's_estimate_of_the_k_sum's_error_in_the_conductance_percent": 0.4}}, "clean_boundary's_specific_resistance_fOhm_m2": {"r²SCAN": 0.104, "PBEsol": 0.106, "LAK": 0.105}, "added_resistance_fOhm_m2": {"r²SCAN": 0.418, "PBEsol": 0.411, "LAK": 0.429}, "added_as_percent_of_the_clean": {"r²SCAN": 403, "PBEsol": 389, "LAK": 410}, "agreement": "All 3 methods with a value have it raise the resistance, by 389% to 410%.", "in_r²SCAN": {"guest's_neighbours_within_1.25_times_its_shortest_bonds_A": {"Cu": [1.94, 1.94, 1.94, 1.95, 1.95, 1.95]}, "widening_over_the_clean_boundary_A": 0.1, "grains'_slide_from_the_start_A": 0.13, "largest_change_in_a_distance_under_3.5_A_from_the_start_A": 0.24, "guest's_Bader_charge_e": -1.22}, "notes_on_the_results": {"doubts": ["In r²SCAN and PBEsol and LAK this cell or the clean one lacks the second, refined self-consistent run, so their difference is less sure."]}}], "the_boundary": {"about": "In r²SCAN, for the clean boundary in the periodic bicrystal. A bond joins atoms within 3.05 Å. An atom is disturbed if its neighbours lie, as a root mean square, over a tenth of the shortest bond from their places in either grain.", "lattice_constants_A": [3.576, 3.576, 3.576], "energy_J_m2": 0.41, "excess_volume_A3_per_A2": 0.11, "repeat's_area_A2": 38.8, "the_boundary's_plane_is": "no mirror or glide plane", "disturbed_atoms_per_nm2": 36.1, "net_bonds_missing_per_nm2": 5.2, "shortest_distances_A": {"bicrystal": {"Cu–Cu": 2.35}, "bulk": {"Cu–Cu": 2.53}}}, "structure_at_2.58_guests_per_nm2": {"guest's_place_among_the_atoms_between_counted_from_0": 35, "repeat_in_the_plane_A": [[6.6894, 0.0, 0.0], [3.3447, 5.7932, 0.0]], "lower_crystal": {"fills_the_heights_below_A": 3.158, "vectors_A": [[0.4778, -2.4828, 0.0], [2.3891, -0.8276, 0.0], [0.9556, -1.1035, 2.0644]], "atoms_A": [["Cu", 5.487, 6.083, 6.254]]}, "atoms_between_A": [["Cu", 1.189, 1.388, 4.188], ["Cu", 3.579, 0.561, 4.188], ["Cu", 9.312, 5.527, 4.188], ["Cu", 5.011, 4.698, 4.188], ["Cu", 7.4, 3.871, 4.193], ["Cu", 3.1, 3.042, 4.188], ["Cu", 5.489, 2.217, 4.188], ["Cu", 4.058, 1.936, 6.25], ["Cu", 2.149, 0.279, 6.25], ["Cu", 3.578, 4.417, 6.25], ["Cu", 6.447, 1.11, 6.25], ["Cu", 5.967, 3.59, 6.257], ["Cu", 1.67, 2.762, 6.257], ["Cu", 7.881, 5.248, 6.257], ["Cu", 0.715, 0.001, 8.301], ["Cu", 2.63, 1.652, 8.32], ["Cu", 6.452, 4.966, 8.321], ["Cu", 4.531, 3.31, 8.32], ["Cu", 6.925, 2.488, 8.321], ["Cu", 8.835, 4.136, 8.321], ["Cu", 5.017, 0.836, 8.321], ["Cu", 5.022, 4.689, 10.364], ["Cu", 1.191, 1.383, 10.365], ["Cu", 9.314, 5.512, 10.365], ["Cu", 3.093, 3.013, 10.396], ["Cu", 3.606, 0.55, 10.397], ["Cu", 7.406, 3.861, 10.398], ["Cu", 5.484, 2.226, 10.398], ["Cu", 3.593, 4.331, 12.391], ["Cu", 2.216, 0.32, 12.393], ["Cu", 6.379, 1.133, 12.395], ["Cu", 1.66, 2.784, 12.492], ["Cu", 7.866, 5.211, 12.491], ["Cu", 6.005, 3.581, 12.492], ["Cu", 4.063, 1.927, 12.534], ["N", 4.063, 5.786, 13.59], ["Cu", 7.409, 3.852, 14.651], ["Cu", 2.662, 2.198, 14.693], ["Cu", 5.007, 2.994, 14.694], ["Cu", 4.524, 0.568, 14.694], ["Cu", 5.562, 5.459, 14.787], ["Cu", 3.036, 4.646, 14.787], ["Cu", 6.939, 1.448, 14.792], ["Cu", 2.144, 3.554, 16.786], ["Cu", 6.954, 5.229, 16.786], ["Cu", 4.066, 1.918, 16.785], ["Cu", 6.443, 2.764, 16.788], ["Cu", 4.541, 4.395, 16.817], ["Cu", 1.683, 1.09, 16.818], ["Cu", 5.974, 0.267, 16.818], ["Cu", 7.883, 2.467, 18.863], ["Cu", 5.499, 1.641, 18.863], ["Cu", 8.37, 4.942, 18.863], ["Cu", 5.983, 4.126, 18.863], ["Cu", 3.115, 0.811, 18.863], ["Cu", 3.588, 3.29, 18.863], ["Cu", 4.067, 5.776, 18.882], ["Cu", 5.505, 5.497, 20.932], ["Cu", 4.548, 0.529, 20.927], ["Cu", 6.934, 1.36, 20.932], ["Cu", 2.634, 2.186, 20.927], ["Cu", 5.025, 3.015, 20.927], ["Cu", 7.414, 3.841, 20.932], ["Cu", 3.113, 4.666, 20.932]], "upper_crystal": {"fills_the_heights_above_A": 21.962, "vectors_A": [[1.9113, -1.6552, 0.0], [2.3891, 0.8276, 0.0], [1.4334, -0.2759, 2.0644]], "atoms_A": [["Cu", 4.071, 5.768, 18.865]]}}, "run_times": ["r²SCAN relaxation between two leads, in our DFT code (105 atoms): 12 s on one H200.", "r²SCAN relaxation of a bicrystal and its third vector, in our DFT code, 2 runs (92 to 274 atoms): 57 to 60 s each on one H100.", "r²SCAN relaxation of a bicrystal and its third vector, in our DFT code, 2 runs (91 to 273 atoms): 195 to 571 s each on 32 vCPUs (AMD EPYC 9755, Intel Xeon).", "r²SCAN relaxation between two leads, in our DFT code, 2 runs (106 to 316 atoms): 14 to 40 s each on one H100.", "r²SCAN transmission in our DFT code, 2 runs (162 to 484 atoms): 109 to 520 s each on one H100.", "PBEsol transmission in our DFT code, 3 runs (161 to 484 atoms): 96 to 615 s each on one H100.", "LAK transmission in our DFT code, 3 runs (161 to 484 atoms): 119 to 948 s each on one H100.", "r²SCAN transmission in our DFT code (161 atoms): 7,894 s on 32 vCPUs (AMD EPYC 9755)."]}